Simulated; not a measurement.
{"formula": "YHfRh", "space_group": "Pnma", "property": "relaxed structure and formation energy", "method": {"name": "r²SCAN", "program": "dft", "known_error": "On alloys and other crystals with few anions or none in our tests, it missed measured formation enthalpies by 0.05 eV per atom and volumes by 1.5% on average. Its competing phases and elements may have used any of our builds. Put on one zero, their energies agreed within 0.13 meV per atom in nine of ten, but about one magnetic run in fifty ended in another state."}, "notes": ["A learned potential took the relaxation's first steps, and DFT finished it. No distortion of lower symmetry was looked for, except any that an order of spins or orbitals brings, so the crystal may be unstable against one.", "The values with spin–orbit coupling rest on a further run, with no atom moved. All the others leave it out.", "The hull is built from a list of measured and predicted phases of these elements, in the same method. Most of those were relaxed by a learned potential and then loosely by DFT, which in a few left the potential's cell as it was.", "In our tests the cohesive energies of 22 transition metals missed by 0.4 eV per atom on average, and a compound carries its elements' errors in proportion.", "The states at the Fermi level are averaged over about 0.1 eV.", "The formation energy is relative to hcp Y (ferromagnetic in r²SCAN, unlike the real metal; the moments lower that metal by about 40 meV per Y atom), hcp Hf and fcc Rh.", "Our list of phases has no other structure of this formula, so none was compared."], "structure": {"cell": {"a": 6.98, "b": 4.585, "c": 8.268}, "sites": [["Y", "4c", 0.0154, 0.25, 0.1781], ["Hf", "4c", 0.139, 0.25, 0.5752], ["Rh", "4c", 0.271, 0.25, 0.9131]], "relaxed_in": "r²SCAN", "before_relaxation": {"source": "a guess, made by putting other elements into another crystal's structure, and relaxing or resizing it with learned potentials", "space_group": "Pnma", "cell": {"a": 7.109, "b": 4.578, "c": 8.114}, "sites": [["Y", "4c", 0.0191, 0.25, 0.1745], ["Hf", "4c", 0.1413, 0.25, 0.577], ["Rh", "4c", 0.2778, 0.25, 0.906]]}}, "values": {"formation_energy_eV_per_atom": -0.674, "energy_above_hull_meV_per_atom": 0, "cohesive_energy_eV_per_atom": 5.98, "band_gap_eV": 0.0, "states_at_fermi_level_per_eV_per_atom": 0.81, "unenhanced_sommerfeld_coefficient_mJ_per_K2_per_mol_of_atoms": 1.91, "density_g_per_cm3": 9.3, "volume_Å3_per_atom": 22.05, "magnetic_order": "none", "formation_energy_with_spin_orbit_eV_per_atom": -0.678, "band_gap_with_spin_orbit_eV": 0.0, "states_at_fermi_level_with_spin_orbit_per_eV_per_atom": 0.82, "dimensions_of_bonding": 3, "is_polar": false, "nearest_neighbours_Å": {"Hf–Rh": 2.57, "Y–Rh": 2.83}, "neighbours": {"Y": "5 Rh (1 at 2.83, 2 at 3.13 and 2 at 3.35 Å), 6 Hf at 3.25 to 3.43 Å and 4 Y (2 at 3.69 and 2 at 3.74 Å)", "Hf": "4 Rh (1 at 2.57, 2 at 2.73 and 1 at 2.94 Å), 2 Hf at 3.25 Å and 6 Y at 3.25 to 3.43 Å", "Rh": "4 Hf (1 at 2.57, 2 at 2.73 and 1 at 2.94 Å) and 5 Y (1 at 2.83, 2 at 3.13 and 2 at 3.35 Å)"}, "lowest_mixture_of_other_formulas": [{"formula": "Y7Rh3", "space_group": "Pnma", "share_of_atoms": 0.476, "formation_energy_eV_per_atom": -0.613, "structure_is_by_analogy": true}, {"formula": "Hf2Rh", "space_group": "I4/mmm", "share_of_atoms": 0.429, "formation_energy_eV_per_atom": -0.641, "structure_is_by_analogy": true}, {"formula": "HfRh", "space_group": "Cmcm", "share_of_atoms": 0.095, "formation_energy_eV_per_atom": -0.946, "structure_is_by_analogy": true}], "energy_above_that_mixture_meV_per_atom": -18}, "notes_on_the_results": {"notes": ["The relaxed crystal is itself among the listed phases, one built by analogy with a form of TbRhSb.", "No lower state came from starting with parallel or opposed spins."]}, "run_times": {"relaxation_and_ground_state": ["The learned potential PET-MAD, first guess at the structure, which DFT may not use (12 atoms): 11 s on 4 vCPUs (Intel Xeon).", "r²SCAN single point, 12 runs (12 atoms): from 21 s (144 k-points, light settings) to 59 s (144 k-points, spin-polarised, light settings) on 4 vCPUs (AMD EPYC), summing to 7.9 min.", "r²SCAN single point, 6 runs (spin-polarised, light settings): from 14 s (12 atoms, 144 k-points) to 32 s (24 atoms, 72 k-points) on 16 vCPUs (AMD EPYC), summing to 2.1 min.", "r²SCAN relaxation (12 atoms, 144 k-points, 7 steps): 18 s on 16 vCPUs (AMD EPYC).", "r²SCAN single point with band energies (12 atoms, 168 k-points, bands at 174 k-points): 16 s on 16 vCPUs (AMD EPYC).", "r²SCAN single point with density of states (12 atoms, 108 k-points, 864-point k-mesh for the density of states): 18 s on 16 vCPUs (AMD EPYC).", "r²SCAN+SOC single point with density of states (12 atoms, 108 k-points, 864-point k-mesh for the density of states): 72 s on 16 vCPUs (AMD EPYC).", "Together these used 99 vCPU-minutes."]}}